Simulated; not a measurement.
{"material": "amorphous SiO₂", "defect": "Ce in place of Si", "method": "These results are calculated by density functional theory, in the hybrid HSE06 unless a key names another functional. The film is modelled by 6 periodic cells, with no surface, which were chosen from 12 for a low energy, a wide gap and few dangling bonds. First the learned potential PET-MAD-S 1.6 quenched them from the melt at about 80 K/ps, with springs to keep hot anions from pairing. r²SCAN then aged each by keeping whichever of over 100 local disturbances lowered it, and r²SCAN+rVV10 relaxed it to zero stress. Plain r²SCAN then relaxed its atoms once more. Each site is a random Si atom of a cell. The film only relaxes about the defect, and isn't melted or annealed with it, so an impurity that was there during growth may be bonded otherwise. Our plane-wave PAW DFT code relaxed each charge at fixed volume and spin, first in r²SCAN (500 eV) from distorted starts and from the neighbouring charges' structures, and then in HSE06 (450 eV) from the best of those, at the k-point (¼, ¼, ¼), with Γ too for the band edges. Spin–orbit coupling and zero-point motion are left out. Charged cells have Kumagai and Oba's correction, and vertical levels that of Gake et al., both in our own code, with the film's dielectric constants from perturbation theory in r²SCAN, at Γ in one to three of its cells.", "known_error": "In our tests, mostly on vacancies, H and main-group guests in oxides and nitrides, a site's thermodynamic level in HSE06 moved by 0.05 eV in VASP at the same structures (root mean square), by 0.2 in a cell four times as large, and by 0.2 with 60% more starts, which moved a mean of six sites by 0.1. Most hardly moved, and a few by 1 eV or more. Those starts moved HSE06's vertical levels by 0.4 eV, and formation energies in both HSE06 and r²SCAN by 0.2, apart from two sites in Si₃N₄. Where we compared them, HSE06's gaps of such cells lay from about 1.5 eV under measured ones (SiO₂ and AlN) to about 1 over (Nb₂O₅), so whether a level near an edge is in a real film's gap isn't settled.", "check_against_measurements": "In HSE06, eleven vertical levels in amorphous oxides were 0.9 eV from measured absorption, photoemission and detrapping energies (root mean square), which misses our bar of 0.6, though an absorption also has the attraction that these leave out. The error in a change was 1.2 eV, against 2.1 for predicting none. HSE06's thermodynamic levels in two silicate glasses failed against redox potentials in melts: under 80% of pairs were in order, and changes were worse than predicting none. A melt compensates each charge and these cells don't, and the errors follow the defect's charge, by about 1 eV for each unit.", "warnings": ["Some of these results are doubtful; see the notes after them."], "definitions": "A level is the Fermi level at which two relaxed charges are equal in energy, whatever barrier lies between them. A vertical level keeps the atoms of its first charge, and has no attraction between electron and hole. Each method's edges are its own highest filled and lowest empty levels of the same cell with nothing added. They can be tail states, and they and the film's own traps can lie on the miscoordinated atoms that a fast quench leaves. U is the level at which a charge gains an electron less that at which it loses one. It is given only at sites where every carrier is on or beside the defect, and the spin on the Ce changes in both steps with no bond between anions made or broken, so its mean needn't be the difference of the mean levels. A carrier counts as spread if under about half of it lies in a sphere of 15 atoms' volume. So small a cell can't hold a shallow, hydrogen-like state. A state with no unpaired electron is spin-restricted. Each method has its own state of each charge, which is the lowest that it found, except that one with a spread carrier has to be 0.7 eV lower to count, and one with a carrier trapped elsewhere 0.5 eV. Charges that weren't tried can be lower, as the film itself can trap further carriers. A bond is any contact within 0.45 Å of the covalent radii's sum that no third atom bridges at over 80°. Formation energies have the Fermi level at the method's own valence edge, and exchange atoms with fcc Ce and Si. They leave out what the glass itself gained, where undoing the defect shows a gain. If the Ce held all the change, its formal valence would be the charge plus 4. An atom's spin or share is that in its Voronoi cell.", "charges_tried": ["+1", "0", "−1"], "site": "5 of 6", "place_angstrom": [0.97, 2.71, 0.21], "bonds_of_the_Si_that_was_there_in_r2scan": "O at 1.60, O at 1.61, O at 1.63, O at 1.65 Å", "the_host_cells_atoms_by_number_of_bonds_in_r2scan": {"O": {"2": 72}, "Si": {"4": 36}}, "structure_before_relaxing_made_from_the_r2scan_host": {"lattice_angstrom": [[11.877, -0.06, -0.297], [-0.068, 11.385, -0.465], [-0.317, -0.476, 11.243]], "positions_angstrom": {"O1": [5.76, 6.25, 10.24], "O2": [6.48, -0.36, 7.38], "O3": [9.84, 4.15, 0.96], "O4": [4.8, 6.81, 7.69], "O5": [5.25, 3.54, -0.12], "O6": [11.4, 9.49, 7.95], "O7": [1.22, 1.02, 10.57], "O8": [0.94, 4.47, 8.99], "O9": [3.06, 2.71, 9.34], "O10": [4.76, 6.53, 3.7], "O11": [6.75, 5.13, 1.15], "O12": [8.39, 1.08, 6.36], "O13": [3.46, 5.29, 9.33], "O14": [11.2, 0.19, 5.59], "O15": [4.84, 10.05, 8.8], "O16": [8.43, 9.53, -0.23], "O17": [0.31, 7.93, 6.27], "O18": [10.52, 5.15, 7.31], "O19": [1.69, 4.62, 3.09], "O20": [1.73, 10.85, 5.32], "O21": [11.64, 9.66, 3.37], "O22": [7.74, 4.56, 10.16], "O23": [7.79, 10.16, 4.8], "O24": [3.38, 1.71, 6.04], "O25": [1.14, 8.69, 1.66], "O26": [3.09, -0.08, 7.99], "O27": [7.16, 10.96, 9.42], "O28": [11.54, 10.78, 1.01], "O29": [11.13, 3.67, 3.34], "O30": [5.88, 9.14, 3.41], "O31": [1.48, 3.14, 5.09], "O32": [8.21, 7.13, 0.59], "O33": [2.55, 6.49, 1.58], "O34": [5.38, 1.32, 9.15], "O35": [4.0, 4.14, 4.92], "O36": [0.9, 0.68, 3.74], "O37": [10.39, 8.42, 1.27], "O38": [9.08, 2.22, 2.79], "O39": [0.43, 2.06, 1.6], "O40": [10.5, 5.2, 9.89], "O41": [5.85, 4.47, 8.34], "O42": [8.43, 3.48, 5.41], "O43": [0.14, 6.98, 8.76], "O44": [8.76, 6.06, 5.4], "O45": [2.18, 11.55, 1.0], "O46": [9.72, 10.61, 9.69], "O47": [0.37, 5.49, 5.24], "O48": [2.37, 10.06, 9.78], "O49": [11.27, 2.87, 10.47], "O50": [2.61, 6.65, 6.09], "O51": [4.87, 4.12, 2.52], "O52": [2.78, 4.05, 7.15], "O53": [8.74, 4.79, 3.16], "O54": [9.83, 7.63, 7.18], "O55": [2.08, 3.88, 0.6], "O56": [8.58, 0.67, 0.89], "O57": [3.46, 8.61, 2.96], "O58": [8.94, 10.24, 7.17], "O59": [8.21, 9.15, 2.38], "O60": [2.93, 8.65, 7.65], "O61": [7.23, 0.16, 3.11], "O62": [4.5, 8.36, 5.51], "O63": [6.49, 4.88, 4.53], "O64": [12.04, 5.45, 0.88], "O65": [10.86, 0.6, 8.24], "O66": [10.53, 2.55, 6.63], "O67": [8.22, 3.13, 7.99], "O68": [8.02, 5.79, 7.86], "O69": [1.38, 7.4, 3.87], "O70": [1.12, 1.52, 7.31], "O71": [4.06, 1.26, -0.15], "O72": [6.72, 2.42, 1.75], "Si73": [2.38, 0.64, 6.76], "Si74": [1.17, 6.89, 5.38], "Si75": [8.08, 4.83, 4.62], "Si76": [5.0, 4.93, 3.92], "Si77": [8.91, 2.57, 6.63], "Si78": [0.38, 11.02, 4.43], "Si79": [1.68, 5.13, 1.58], "Si80": [2.34, -0.01, 11.17], "Si81": [4.96, 5.73, 8.9], "Si82": [11.41, 1.22, 6.86], "Si83": [2.16, 7.78, 2.51], "Si84": [0.64, 4.23, 4.26], "Si85": [2.52, 4.12, 8.73], "Si86": [3.27, 9.99, 8.44], "Si87": [7.87, 1.35, 2.16], "Si88": [11.62, 9.34, 1.76], "Si89": [11.41, 7.98, 7.39], "Si90": [5.91, 3.77, 1.33], "Si91": [10.19, 10.55, 8.15], "Si92": [8.62, 11.03, -0.79], "Si93": [7.47, 4.44, 8.57], "Si94": [5.99, -0.18, 8.91], "Si95": [4.7, 8.15, 3.91], "Si96": [9.28, 6.15, 6.92], "Si97": [3.75, 7.59, 6.74], "Si98": [-0.37, 5.43, 8.9], "Si99": [9.73, 3.69, 2.53], "Si100": [0.83, 0.6, 2.14], "Si101": [4.27, 1.99, 10.14], "Si102": [7.25, 6.03, -0.09], "Si103": [7.87, 10.96, 6.2], "Si104": [8.8, 8.56, 1.0], "Si105": [10.65, 4.21, 11.17], "Si106": [7.23, 10.04, 3.3], "Si107": [2.95, 3.27, 5.77], "Ce108": [0.97, 2.71, 0.21]}}, "gap_in_hse06_ev": 7.45, "gap_in_r2scan_ev": 6.3, "levels": [{"charges": "+1/0", "above_valence_edge_in_hse06_ev": 1.0, "below_conduction_edge_in_hse06_ev": 6.45, "above_valence_edge_in_r2scan_ev": 0.25, "notes_on_hse06": ["Here the spin changes on the atoms beside the Ce, and hardly on the Ce itself."]}, {"charges": "0/−1", "above_valence_edge_in_hse06_ev": 4.7, "below_conduction_edge_in_hse06_ev": 2.75, "above_valence_edge_in_r2scan_ev": 4.21}], "vertical_levels": [{"from_charge": "+1", "to_charge": "0", "above_valence_edge_in_hse06_ev": 3.13, "below_conduction_edge_in_hse06_ev": 4.32}, {"from_charge": "0", "to_charge": "+1", "above_valence_edge_in_hse06_ev": -0.23, "below_conduction_edge_in_hse06_ev": 7.68, "notes_on_hse06": ["Here it lies within the valence band."]}, {"from_charge": "0", "to_charge": "−1", "above_valence_edge_in_hse06_ev": 6.02, "below_conduction_edge_in_hse06_ev": 1.43}, {"from_charge": "−1", "to_charge": "0", "above_valence_edge_in_hse06_ev": 3.46, "below_conduction_edge_in_hse06_ev": 3.99}], "states_in_hse06": [{"charge": "+1", "unpaired_electrons": 1, "carriers": "on or beside the defect", "lowest_of_the_charges_tried_at_fermi_levels": "below 1.00 eV", "formation_energy_in_r2scan_ev": -0.48, "correction_included_in_hse06_ev": 0.62, "bonds_of_the_added_Ce": "O at 1.99, O at 2.12, O at 2.22, O at 2.29, O at 2.49, O at 2.69, O at 2.71, O at 2.90, O at 2.96 Å", "atoms_with_most_spin": [{"atom": "O39", "spin": 0.58, "from_the_added_atom_angstrom": 2.3, "bonds": "Si at 1.63, Ce at 2.29 Å"}, {"atom": "O7", "spin": 0.42, "from_the_added_atom_angstrom": 2.2, "bonds": "Si at 1.65, Ce at 2.22 Å"}], "other_minima": [{"uncorrected_energy_over_this_in_hse06_ev": 0.16, "unpaired_electrons": 1}, {"uncorrected_energy_over_this_in_hse06_ev": 0.33, "unpaired_electrons": 1}], "unpaired_electrons_tried_in_either_method": [1], "starts": {"HSE06": 4, "r²SCAN": 10}, "largest_force_ev_per_angstrom": 0.032, "relaxed_positions_of_atoms_that_moved_over_0.15_angstrom": {"O2": [6.58, -0.11, 7.43], "O5": [5.05, 3.45, -0.03], "O7": [0.78, -0.05, 10.73], "O12": [8.5, 1.15, 6.27], "O15": [4.94, 9.96, 8.56], "O19": [1.76, 4.43, 2.99], "O20": [1.75, 11.0, 5.3], "O24": [3.42, 1.75, 6.25], "O26": [2.93, -0.13, 8.14], "O29": [11.19, 3.53, 3.26], "O34": [5.22, 1.2, 9.31], "O37": [10.35, 8.34, 1.42], "O39": [0.64, 1.75, 1.16], "O40": [10.56, 5.39, 10.01], "O42": [8.51, 3.6, 5.47], "O45": [2.31, 11.21, 1.15], "O47": [0.42, 5.37, 5.16], "O48": [2.75, 9.74, 9.91], "O49": [10.92, 2.95, 10.32], "O53": [8.86, 4.86, 3.23], "O55": [2.11, 4.02, 0.35], "O70": [1.11, 1.56, 7.46], "O71": [3.46, 1.38, -0.27], "Si80": [2.28, -0.45, 11.28], "Si84": [0.71, 4.11, 4.17], "Si100": [0.89, 0.41, 2.05], "Si101": [4.1, 1.95, 10.18], "Ce108": [1.12, 2.61, -0.9]}}, {"charge": "0", "unpaired_electrons": 0, "lowest_of_the_charges_tried_at_fermi_levels": "above 1.00 eV and below 4.70 eV", "formation_energy_in_r2scan_ev": -0.23, "bonds_of_the_added_Ce": "O at 2.04, O at 2.09, O at 2.13, O at 2.19, O at 2.61, O at 2.87, O at 2.87, O at 3.07 Å", "unpaired_electrons_tried_in_either_method": [0], "starts": {"HSE06": 3, "r²SCAN": 8}, "largest_force_ev_per_angstrom": 0.013, "relaxed_positions_of_atoms_that_moved_over_0.15_angstrom": {"O2": [6.58, -0.07, 7.38], "O5": [5.12, 3.47, -0.07], "O7": [0.98, 0.0, 10.41], "O12": [8.54, 1.13, 6.25], "O15": [5.01, 9.95, 8.51], "O24": [3.39, 1.72, 6.21], "O26": [3.0, -0.17, 8.12], "O34": [5.22, 1.22, 9.26], "O39": [0.6, 1.96, 1.36], "O40": [10.54, 5.42, 10.02], "O45": [2.22, 11.27, 1.06], "O48": [2.9, 9.71, 9.95], "O49": [10.82, 2.96, 10.28], "O55": [2.25, 4.07, 0.4], "O71": [3.63, 1.33, -0.17], "Si80": [2.31, -0.44, 11.2], "Si86": [3.41, 9.87, 8.42], "Si101": [4.12, 1.94, 10.2], "Ce108": [1.07, 2.55, -0.63]}}, {"charge": "−1", "unpaired_electrons": 1, "carriers": "on or beside the defect", "lowest_of_the_charges_tried_at_fermi_levels": "above 4.70 eV", "formation_energy_in_r2scan_ev": 3.98, "correction_included_in_hse06_ev": 0.21, "bonds_of_the_added_Ce": "O at 2.21, O at 2.22, O at 2.24, O at 2.37, O at 2.73, O at 2.78, O at 2.93, O at 2.99 Å", "atoms_with_most_spin": [{"atom": "Ce108", "spin": 0.99}], "unpaired_electrons_tried_in_either_method": [1], "starts": {"HSE06": 1, "r²SCAN": 8}, "largest_force_ev_per_angstrom": 0.031, "relaxed_positions_of_atoms_that_moved_over_0.15_angstrom": {"O2": [6.52, -0.18, 7.38], "O3": [9.78, 4.34, 1.04], "O5": [5.22, 3.38, -0.06], "O7": [0.89, 0.02, 10.36], "O8": [0.97, 4.54, 9.15], "O15": [4.95, 9.94, 8.59], "O18": [10.57, 5.15, 7.5], "O24": [3.36, 1.75, 6.25], "O26": [2.97, -0.16, 8.12], "O34": [5.22, 1.21, 9.25], "O39": [0.41, 2.03, 1.46], "O40": [10.59, 5.57, 10.11], "O44": [8.9, 5.99, 5.47], "O45": [2.12, 11.36, 1.04], "O48": [2.78, 9.7, 9.96], "O49": [10.57, 3.04, 10.06], "O51": [4.97, 4.07, 2.63], "O55": [2.6, 4.03, 0.53], "O63": [6.5, 5.04, 4.65], "O64": [12.18, 4.98, 0.7], "O71": [3.62, 1.28, -0.21], "Si79": [1.85, 5.01, 1.49], "Si80": [2.18, -0.41, 11.16], "Si98": [-0.35, 5.56, 9.08], "Si101": [4.11, 1.92, 10.21], "Si105": [10.51, 4.23, 11.1], "Ce108": [1.01, 2.69, -0.59]}}], "notes_on_the_results": {"warnings": ["HSE06 often shares a hole between two O in silica, as at five of our six sites of Al there, where spin resonance finds it on one."]}}